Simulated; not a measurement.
{"formula": "ZnInGaTe4", "space_group": "I-4", "property": "Seebeck coefficient against doping and temperature", "of": {"carriers": "holes"}, "method": {"name": "Boltzmann equation at a constant relaxation time, on HSE06's bands with spin–orbit coupling, as our own script fitted them to its levels and r²SCAN's", "program": "The DFT code and BoltzTraP2 26.3.1", "known_error": "In our only tests with gaps over 1 eV in r²SCAN, on three oxides and TiCoSb, whose gaps reach 2.2 eV, it fell short of all 14 measured coefficients, typically by a third."}, "notes": ["BoltzTraP2 interpolated the bands from 286 k-points that symmetry leaves distinct, and misses further points near the edges by about 1 meV.", "Each mass is that of one parabolic band with as many holes and the same conductivity or Seebeck coefficient.", "The values without an axis are for grains of all orientations side by side.", "While one sign of carrier conducts, the coefficient depends on how the relaxation time changes with energy, and not on its length. The second set of values has scattering in proportion to the density of states, which in doped crystals missed measurements by more, nearly always falling short, and sometimes had the wrong sign.", "Doping only moves the Fermi level in the static crystal's bands, which is crude at 10²¹ per cm³. Phonon drag and polarons are left out, and whether the crystal can be so doped or so heated isn't calculated.", "The remaining notes are on the crystal's structure and ground state.", "The gap in r²SCAN+rVV10 is typically 20 to 30% too narrow, by our tests.", "With spin–orbit coupling a gap in r²SCAN+rVV10 is usually too narrow, so it needn't be nearer the real one than the gap without."], "values": {"net_doping_per_cm3": [1e+18, 1e+19, 1e+20, 1e+21], "seebeck_coefficient_microvolt_per_K": {"300 K": [396, 225, 114, 35], "600 K": [554, 361, 192, 69], "900 K": [630, 434, 248, 97]}, "seebeck_coefficient_with_scattering_by_density_of_states_microvolt_per_K": {"300 K": [274, 105, 51, 13], "600 K": [421, 232, 102, 27], "900 K": [511, 317, 152, 41]}, "seebeck_coefficient_by_axis_microvolt_per_K": {"a": {"300 K": [384, 215, 113, 35], "600 K": [548, 356, 191, 67], "900 K": [627, 430, 246, 94]}, "c": {"300 K": [430, 252, 117, 36], "600 K": [567, 372, 195, 71], "900 K": [637, 440, 252, 104]}}, "conductivity_over_relaxation_time_1e18_per_ohm_m_s": {"300 K": [0.059, 0.53, 4.3, 37], "600 K": [0.046, 0.45, 4.2, 36], "900 K": [0.042, 0.42, 4.0, 35]}, "conductivity_over_relaxation_time_by_axis_1e18_per_ohm_m_s": {"a": {"300 K": [0.065, 0.57, 4.3, 37], "600 K": [0.047, 0.46, 4.2, 36], "900 K": [0.042, 0.42, 4.0, 34]}, "c": {"300 K": [0.047, 0.46, 4.4, 38], "600 K": [0.044, 0.44, 4.3, 37], "900 K": [0.042, 0.41, 4.1, 36]}}, "undoped_seebeck_coefficient_microvolt_per_K": {"900 K": -312}, "undoped_seebeck_coefficient_with_scattering_by_density_of_states_microvolt_per_K": {"900 K": -244}, "undoped_seebeck_coefficient_by_axis_microvolt_per_K": {"a": {"900 K": -386}, "c": {"900 K": -109}}, "undoped_conductivity_over_relaxation_time_1e18_per_ohm_m_s": {"900 K": 0.00034}, "undoped_conductivity_over_relaxation_time_by_axis_1e18_per_ohm_m_s": {"a": {"900 K": 0.00038}, "c": {"900 K": 0.00028}}, "undoped_carriers_of_each_sign_per_cm3": {"900 K": 3000000000000000.0}, "fermi_level_below_the_valence_band_top_eV": {"300 K": [-0.05, 0.02, 0.12, 0.37], "600 K": [-0.17, -0.05, 0.09, 0.36], "900 K": [-0.33, -0.15, 0.04, 0.34]}, "conductivity_mass_in_electron_masses": {"300 K": [0.48, 0.53, 0.65, 0.75], "600 K": [0.61, 0.62, 0.67, 0.77], "900 K": [0.68, 0.68, 0.7, 0.82]}, "seebeck_mass_in_electron_masses": {"300 K": [0.47, 0.55, 0.91, 1.2], "600 K": [0.8, 0.83, 0.97, 1.2], "900 K": [0.96, 0.97, 1.0, 1.2]}, "highest_power_factor_over_relaxation_time_1e10_W_per_m_K2_s": {"300 K": 6.0, "600 K": 19, "900 K": 35}, "doping_at_that_power_factor_per_cm3": {"300 K": 2e+20, "600 K": 4e+20, "900 K": 5e+20}, "seebeck_coefficient_at_that_power_factor_microvolt_per_K": {"300 K": 88, "600 K": 110, "900 K": 132}, "with_a_coefficient_of_at_least_100_microvolt_per_K": {"highest_power_factor_over_relaxation_time_1e10_W_per_m_K2_s": {"300 K": 5.9}, "doping_at_that_power_factor_per_cm3": {"300 K": 1e+20}, "seebeck_coefficient_at_that_power_factor_microvolt_per_K": {"300 K": 101}}, "gap_of_these_bands_eV": 1.58}, "structure": {"cell": {"a": 6.135, "c": 11.895}, "sites": [["Zn", "2a", 0, 0, 0], ["In", "2b", 0, 0, 0.5], ["Ga", "2c", 0, 0.5, 0.25], ["Te", "8g", 0.227, 0.2507, 0.8619]], "relaxed_in": "r²SCAN+rVV10", "starting_structure": "a calculated one from the Open Quantum Materials Database"}, "ground_state": {"method": "r²SCAN+rVV10", "program": "dft", "energy_above_hull_meV_per_atom": 4, "magnetic_order": "none"}, "notes_on_the_results": {"notes": ["The bands are r²SCAN's, corrected by a fit to HSE06's own levels at 44 k-points. Near the edges the fit misses a point that is left out of it by about 2 meV, on average.", "The bands have a gap of 1.58 eV, against a gap of 1.23 eV in r²SCAN with spin–orbit coupling.", "Within 0.3 eV of their top, the valence bands have maxima at Γ (one valley) and at Γ (one valley, 0.10 eV lower).", "The undoped values hang on the gap, and the coefficient above all on the assumption that electrons and holes have the same relaxation time. At 900 K they hold only for a perfect crystal, since a real one's defects can outnumber so few carriers. At 300 and 600 K the gap is too wide for the sums to give them.", "The highest power factor is sought among the dopings of 10¹⁷ to 10²¹ per cm³ that give the coefficient the carriers' own sign, and leave the Fermi level within 0.5 eV of the gap. At 300 K its coefficient is under 100 μV/K in size, so the carriers' own conduction of heat would leave a poor thermoelectric."]}, "run_times": {"this_property": ["r²SCAN single point, 2 runs (7 atoms): 9 s (4×4×4 k-mesh) and 18 s (200 k-points) on 4 vCPUs (AMD EPYC).", "r²SCAN single point with band energies, 2 runs (7 atoms, 4×4×4 k-mesh): 14 s (bands at 27 k-points) and 24 s (bands at 62 k-points) on 4 vCPUs (AMD EPYC).", "r²SCAN+SOC single point with band energies, 5 runs (7 atoms, 4×4×4 k-mesh): from 14 s (bands at 25 k-points) to 67 s (bands at 121 k-points) on 16 vCPUs (Intel Xeon), summing to 2.8 min.", "r²SCAN+SOC single point with band energies, 2 runs (7 atoms, 4×4×4 k-mesh): 31 s (bands at 5 k-points) and 38 s (bands at 6 k-points) on 4 vCPUs (Intel Xeon).", "Gaussian-process model of a hybrid's correction to the bands, 3 runs: 1 to 2 s each on 4 vCPUs (AMD EPYC), summing to 4 s.", "HSE06+SOC single point with band energies, 2 runs (7 atoms, 16 k-points, light settings): 3.6 min (bands at 17 k-points) and 4.5 min (bands at 22 k-points) on 16 vCPUs (Intel Xeon).", "BoltzTraP2, band interpolation and Boltzmann transport (7 atoms, 14 bands, 286 irreducible k-points): 13 s on 4 vCPUs (AMD EPYC).", "BoltzTraP2, band interpolation and search for valleys (7 atoms, 14 bands, 286 irreducible k-points): 11 s on 4 vCPUs (AMD EPYC).", "Together these used 3.1 vCPU-hours."]}}